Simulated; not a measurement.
{"formula": "V2Pt9Au", "space_group": "P4/mmm", "property": "relaxed structure and formation energy", "method": {"name": "r²SCAN", "program": "our DFT code", "known_error": "On magnetic metals in our tests, it missed measured formation enthalpies by 0.08 eV per atom and volumes by 2% on average. Its competing phases and elements may have used any of our builds. Put on one zero, their energies agreed within 0.13 meV per atom in nine of ten, but about one magnetic run in fifty ended in another state."}, "notes": ["A learned potential took the relaxation's first steps, and DFT finished it. No distortion of lower symmetry was looked for, except any that an order of spins or orbitals brings, so the crystal may be unstable against one.", "The values with spin–orbit coupling rest on a further run, with no atom moved and the spins started along c. All the others leave it out. In our tests on six compounds, our DFT code and VASP differed by 0.01 eV per atom on average in the coupling's effect on the formation energy.", "The hull is built from a list of measured and predicted phases of these elements, in the same method. Most of those were relaxed by a learned potential and then loosely by DFT, which in a few left the potential's cell as it was.", "In our tests the cohesive energies of 22 transition metals missed by 0.4 eV per atom on average, and a compound carries its elements' errors in proportion.", "The states at the Fermi level are averaged over about 0.1 eV.", "A label such as Pt1 counts that element's sites, in the structure's order.", "The formation energy is relative to bcc V, fcc Pt and fcc Au.", "Our list of phases has no other structure of this formula, so none was compared.", "r²SCAN can give a metal moments that are too large, or that the real one lacks, and can choose the wrong order."], "structure": {"cell": {"a": 3.904, "c": 11.903}, "sites": [["V", "2g", 0, 0, 0.3293], ["Pt", "1c", 0.5, 0.5, 0], ["Pt", "2e", 0, 0.5, 0.5], ["Pt", "2h", 0.5, 0.5, 0.339], ["Pt", "4i", 0, 0.5, 0.1779], ["Au", "1a", 0, 0, 0]], "relaxed_in": "r²SCAN", "before_relaxation": {"source": "a calculated one from the Alexandria database", "space_group": "P4/mmm", "cell": {"a": 3.942, "c": 11.897}, "sites": [["V", "2g", 0, 0, 0.3281], ["Pt", "1c", 0.5, 0.5, 0], ["Pt", "2e", 0, 0.5, 0.5], ["Pt", "2h", 0.5, 0.5, 0.3394], ["Pt", "4i", 0, 0.5, 0.1794], ["Au", "1a", 0, 0, 0]]}}, "values": {"formation_energy_eV_per_atom": -0.371, "energy_above_hull_meV_per_atom": 9, "cohesive_energy_eV_per_atom": 5.69, "band_gap_eV": 0.0, "states_at_fermi_level_per_eV_per_atom": 0.92, "unenhanced_sommerfeld_coefficient_mJ_per_K2_per_mol_of_atoms": 2.16, "density_g_per_cm3": 18.81, "volume_Å3_per_atom": 15.11, "magnetic_order": "antiferromagnetic", "kind_of_order_is_decided_in_this_method": true, "net_moment_μB_per_formula_unit": 0.0, "formation_energy_with_spin_orbit_eV_per_atom": -0.359, "band_gap_with_spin_orbit_eV": 0.0, "states_at_fermi_level_with_spin_orbit_per_eV_per_atom": 0.87, "dimensions_of_bonding": 3, "is_polar": false, "nearest_neighbours_Å": {"V–Pt": 2.66, "Pt–Pt": 2.74, "Pt–Au": 2.76}, "neighbours": {"V": "12 Pt (4 at 2.66, 4 at 2.76 and 4 at 2.82 Å) [cuboctahedron]", "Pt1": "4 Au at 2.76 Å and 8 Pt at 2.88 Å [cuboctahedron]", "Pt2": "8 Pt (4 at 2.74 and 4 at 2.76 Å) and 4 V at 2.82 Å [cuboctahedron]", "Pt3": "8 Pt at 2.74 Å and 4 V at 2.76 Å [cuboctahedron]", "Pt4": "2 V at 2.66 Å, 8 Pt (2 at 2.74, 4 at 2.76 and 2 at 2.88 Å) and 2 Au at 2.88 Å [cuboctahedron]", "Au": "12 Pt (4 at 2.76 and 8 at 2.88 Å) [cuboctahedron]"}, "shortest_distances_of_other_pairs_Å": {"V–V": 3.9, "Au–Au": 3.9, "V–Au": 3.92}, "lowest_mixture_of_other_formulas": [{"formula": "VPt5", "space_group": "Cmmm", "share_of_atoms": 0.75, "formation_energy_eV_per_atom": -0.39, "structure_is_from": "Alexandria"}, {"formula": "VPt3", "space_group": "Pm-3m", "share_of_atoms": 0.167, "formation_energy_eV_per_atom": -0.524, "structure_is_from": "the Materials Project"}, {"formula": "Au", "share_of_atoms": 0.083}], "energy_above_that_mixture_meV_per_atom": 9}, "run_times": {"relaxation_and_ground_state": ["The learned potential PET-OMat, first guess at the structure, which DFT may not use (12 atoms): 7 s on 4 vCPUs (Intel Xeon).", "Our DFT code, r²SCAN single point, 7 runs (12 atoms): from 10 s to 26 s (both of those: 243 k-points, spin-polarised, light settings) on 4 vCPUs, summing to 2.1 min.", "Our DFT code, r²SCAN single point, 13 runs (spin-polarised): from 10 s (24 atoms, 100 k-points, light settings) to 55 s (48 atoms, 64 k-points, light settings) on 16 vCPUs, summing to 4.5 min.", "Our DFT code, r²SCAN relaxation, 4 runs (12 atoms, spin-polarised): from 11 s (196 k-points, 5 steps) to 85 s (486 k-points, 4 steps) on 16 vCPUs, summing to 2.3 min.", "Our DFT code, r²SCAN single point with band energies (12 atoms, 486 k-points, bands at 126 k-points, spin-polarised): 44 s on 16 vCPUs (AMD EPYC).", "Our DFT code, r²SCAN single point with density of states (12 atoms, 128 k-points, 1,024-point k-mesh for the density of states, spin-polarised): 24 s on 16 vCPUs (AMD EPYC).", "Our DFT code, r²SCAN+SOC single point with density of states (12 atoms, 128 k-points, 1,024-point k-mesh for the density of states): 50 s on 16 vCPUs (AMD EPYC).", "Together these used 2.5 vCPU-hours."]}}